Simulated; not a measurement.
{"formula": "YAgOSe", "space_group": "P4/nmm", "property": "electric field gradients and quadrupole couplings", "method": {"name": "r²SCAN", "program": "dft", "known_error": "In our tests on 74 crystals, 83 quadrupole couplings of various elements lay typically 10% from the measured ones, and within 25% four times in five, though small ones can be far off."}, "notes": ["The gradients are for atoms at rest. Vzz is the tensor's principal value of largest size. A coupling is the size of eQVzz/h, for the isotope's tabulated quadrupole moment Q (Stone, IAEA, INDC(NDS)-0833, 2021).", "The remaining notes are on the crystal's structure and ground state.", "r²SCAN puts Cu's and Ag's filled d levels too high, so such a compound's gap is typically 0.6 to 1.1 eV too narrow, and can close."], "values": {"sites": {"Ag": {"Vzz_1e21_V_per_m2": -1.86, "asymmetry": 0.0}, "Y": {"Vzz_1e21_V_per_m2": 8.75, "asymmetry": 0.0}, "O": {"Vzz_1e21_V_per_m2": 0.41, "asymmetry": 0.0, "Vzz_axis": "along c", "isotope": "17O", "quadrupole_coupling_size_MHz": 0.253, "highest_NQR_line_MHz": 0.076}, "Se": {"Vzz_1e21_V_per_m2": 12.7, "asymmetry": 0.0}}}, "structure": {"origin_choice": 2, "cell": {"a": 3.94, "c": 9.43}, "sites": [["Ag", "2a", 0.75, 0.25, 0], ["Y", "2c", 0.25, 0.25, 0.3845], ["O", "2b", 0.75, 0.25, 0.5], ["Se", "2c", 0.25, 0.25, 0.7909]], "relaxed_in": "r²SCAN", "starting_structure": "a calculated one from the Open Quantum Materials Database"}, "ground_state": {"method": "r²SCAN", "program": "dft", "energy_above_hull_meV_per_atom": 25, "magnetic_order": "none"}, "notes_on_the_results": {"notes": ["By Löwdin's projections, O's p orbital along the axis of Vzz holds 1.67 electrons, and the two across it 1.66 each on average. These counts move charge from anions to cations, so they compare only between sites with like neighbours, and to about 0.03 electron. In our tests an imbalance of under 0.2 electron followed the gradient poorly."]}, "run_times": {"this_property": ["r²SCAN single point with electric field gradients (8 atoms, 256 k-points): 9 s on 4 vCPUs (AMD EPYC).", "r²SCAN single point (8 atoms, 256 k-points): 12 s on 4 vCPUs (AMD EPYC).", "Together these used 84 vCPU-seconds."]}}